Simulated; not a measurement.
{"formula": "Sn2TeSe6", "space_group": "C2/m", "property": "Seebeck coefficient against doping and temperature", "of": {"carriers": "holes"}, "method": {"name": "Boltzmann equation at a constant relaxation time, on r²SCAN's bands with spin–orbit coupling and without rVV10", "program": "The DFT code and BoltzTraP2 26.3.1", "known_error": "In our tests on 18 doped crystals with gaps under 1 eV in r²SCAN, it missed 76 measured coefficients by 24 μV/K in the median, and nine in ten by under 100. Our checks add no k-points between the lines that a note describes, so a value can occasionally be off by several times what they show, above all where many bands cross near an edge, as in a supercell."}, "notes": ["The undoped values hang on the gap, and the coefficient above all on the assumption that electrons and holes have the same relaxation time. At 300 K they hold only for a perfect crystal, since a real one's defects can outnumber so few carriers.", "Each mass is that of one parabolic band with as many holes and the same conductivity or Seebeck coefficient. Those are of the holes alone, and count the undoped crystal's own among them.", "The values without an axis are for grains of all orientations side by side. In so low a symmetry the axes are the conductivity's principal ones, which are found anew at each doping and temperature.", "While one sign of carrier conducts, the coefficient depends on how the relaxation time changes with energy, and not on its length. The second set of values has scattering in proportion to the density of states, which in doped crystals missed measurements by more, nearly always falling short, and sometimes had the wrong sign.", "The highest power factor is sought among the dopings of 10¹⁷ to 10²¹ per cm³ that give the coefficient the carriers' own sign, and leave the Fermi level within 0.5 eV of the gap.", "Doping only moves the Fermi level in the static crystal's bands, which is crude at 10²¹ per cm³. Phonon drag and polarons are left out, and whether the crystal can be so doped or so heated isn't calculated."], "caution": "Some of these results are doubtful; see the notes after them.", "structure": {"cell": {"a": 16.674, "b": 3.864, "c": 7.734, "beta": 103.06}, "sites": [["Sn", "4i", 0.3327, 0, 0.6649], ["Te", "2a", 0, 0, 0], ["Se", "4i", 0.1725, 0, 0.0898], ["Se", "4i", 0.166, 0, 0.5824], ["Se", "4i", 0.5002, 0, 0.7376]], "relaxed_in": "r²SCAN+rVV10", "starting_structure": "a calculated one from the Alexandria database"}, "values": {"net_doping_per_cm3": [1e+18, 1e+19, 1e+20, 1e+21], "seebeck_coefficient_microvolt_per_K": {"300 K": [505, 314, 141, 33], "600 K": [-14, 298, 220, 64], "900 K": [-52, 25, 232, 89]}, "seebeck_coefficient_with_scattering_by_density_of_states_microvolt_per_K": {"300 K": [445, 257, 90, 21], "600 K": [-101, 203, 164, 38], "900 K": [-91, -35, 170, 54]}, "seebeck_coefficient_by_axis_microvolt_per_K": {"best conducting": {"300 K": [511, 318, 147, 33], "600 K": [-131, 349, 226, 63], "900 K": [-139, 112, 248, 88]}, "second": {"300 K": [501, 309, 136, 33], "600 K": [133, 300, 214, 63], "900 K": [35, -37, 233, 87]}, "third": {"300 K": [493, 313, 138, 34], "600 K": [-39, 117, 210, 66], "900 K": [-46, -38, 161, 98]}}, "conductivity_over_relaxation_time_1e18_per_ohm_m_s": {"300 K": [0.05, 0.49, 4.8, 39], "600 K": [0.35, 0.56, 4.5, 37], "900 K": [1.8, 1.8, 4.4, 34]}, "conductivity_over_relaxation_time_by_axis_1e18_per_ohm_m_s": {"best conducting": {"300 K": [0.07, 0.69, 6.9, 61], "600 K": [0.44, 0.78, 6.7, 58], "900 K": [2.2, 2.2, 6.6, 53]}, "second": {"300 K": [0.063, 0.62, 5.9, 43], "600 K": [0.39, 0.66, 5.3, 41], "900 K": [2.1, 2.1, 5.1, 38]}, "third": {"300 K": [0.017, 0.17, 1.6, 11], "600 K": [0.22, 0.23, 1.4, 11], "900 K": [1.1, 1.1, 1.5, 10]}}, "undoped_seebeck_coefficient_microvolt_per_K": {"300 K": -130, "600 K": -78, "900 K": -61}, "undoped_seebeck_coefficient_with_scattering_by_density_of_states_microvolt_per_K": {"300 K": -282, "600 K": -147, "900 K": -96}, "undoped_seebeck_coefficient_by_axis_microvolt_per_K": {"best conducting": {"300 K": -342, "600 K": -205, "900 K": -148}, "second": {"300 K": 178, "600 K": 69, "900 K": 26}, "third": {"300 K": -88, "600 K": -56, "900 K": -48}}, "undoped_conductivity_over_relaxation_time_1e18_per_ohm_m_s": {"300 K": 0.0053, "600 K": 0.35, "900 K": 1.8}, "undoped_conductivity_over_relaxation_time_by_axis_1e18_per_ohm_m_s": {"best conducting": {"300 K": 0.0078, "600 K": 0.47, "900 K": 2.2}, "second": {"300 K": 0.0049, "600 K": 0.37, "900 K": 2.1}, "third": {"300 K": 0.0033, "600 K": 0.22, "900 K": 1.1}}, "undoped_carriers_of_each_sign_per_cm3": {"300 K": 4.3e+16, "600 K": 3.1e+18, "900 K": 1.8e+19}, "fermi_level_below_the_valence_band_top_eV": {"300 K": [-0.09, -0.02, 0.06, 0.27], "600 K": [-0.17, -0.11, 0.02, 0.26], "900 K": [-0.18, -0.16, -0.03, 0.24]}, "conductivity_mass_in_electron_masses": {"300 K": [0.57, 0.57, 0.59, 0.73], "600 K": [0.61, 0.62, 0.63, 0.77], "900 K": [0.67, 0.67, 0.68, 0.83]}, "seebeck_mass_in_electron_masses": {"300 K": [1.1, 1.1, 1.2, 1.1], "600 K": [1.2, 1.2, 1.2, 1.1], "900 K": [1.2, 1.2, 1.2, 1.0]}, "highest_power_factor_over_relaxation_time_1e10_W_per_m_K2_s": {"300 K": 9.9, "600 K": 25, "900 K": 37}, "doping_at_that_power_factor_per_cm3": {"300 K": 2e+20, "600 K": 3e+20, "900 K": 4e+20}, "seebeck_coefficient_at_that_power_factor_microvolt_per_K": {"300 K": 105, "600 K": 147, "900 K": 157}, "gap_of_these_bands_eV": 0.32}, "ground_state": {"method": "r²SCAN+rVV10", "program": "dft", "energy_above_hull_meV_per_atom": 8, "magnetic_order": "none"}, "notes_on_the_results": {"notes": ["The undoped crystal's own electrons and holes change the coefficient by 10 μV/K or more up to 10¹⁹ per cm³ at 600 K and up to 10²⁰ at 900 K, and the second set's often at heavier doping and lower temperature too. Those values, of which some even have their sign reversed, hang on the gap, and on giving electrons and holes the same relaxation time. r²SCAN usually makes a gap too narrow. HSE06 gives these bands a gap of 0.58 eV.", "The bands have a gap of 0.32 eV, against a gap of 0.32 eV without spin–orbit coupling.", "Within 0.3 eV of their top, the valence bands have maxima at a point near k = (1, 0.19, −0.5) (2 valleys). Here k is in the reciprocal axes of the conventional cell. Valleys with a barrier of under 15 meV between them count as one. Where two bands cross, the interpolation can make the crossing look like a valley.", "The sums count the calculated bands' states within 1.2 eV of the band edges, with BoltzTraP2's limit on the Fermi function's argument (fd._FD_XMAX) set to 60. For the second set, our script finds the mean squared velocity at each energy in bins of 0.005 meV, on up to eight randomly shifted k-meshes.", "BoltzTraP2 interpolated the bands from 1,237 k-points that symmetry leaves distinct, and misses further points near the edges by about 1 meV. The crystal's lattice planes lie up to 8.1 Å apart, so each k-point near a band edge was put on a line of 16 across the zone, at right angles to those planes. As a check, the sums were repeated with lines of half as many, and with a Fourier series that is smoother from one line to the next, each time with other random shifts. That changes the given tables of Seebeck coefficients and conductivities by 2% or less, with a coefficient's size taken as at least 86 μV/K and at most 500.", "The remaining notes are on the crystal's structure and ground state.", "In r²SCAN+rVV10, a gap as narrow as this crystal's is often half the real one, or less."]}, "run_times": {"this_property": ["r²SCAN single point, 2 runs (9 atoms): 8 s (36 k-points) and 15 s (160 k-points) on 4 vCPUs (AMD EPYC).", "r²SCAN single point with band energies (9 atoms, 96 k-points, bands at 170 k-points): 19 s on 16 vCPUs (AMD EPYC).", "r²SCAN single point with band energies (9 atoms, 96 k-points, bands at 53 k-points): 19 s on 4 vCPUs (AMD EPYC).", "r²SCAN+SOC single point with band energies, 3 runs (9 atoms, 96 k-points): from 19 s (bands at 50 k-points) to 76 s (bands at 260 k-points) on 16 vCPUs (AMD EPYC), summing to 2.5 min.", "r²SCAN+SOC single point with band energies, 3 runs (9 atoms, 96 k-points, bands at 241 k-points): 66 s to 2.6 min each on 16 vCPUs (Intel Xeon), summing to 5.9 min.", "BoltzTraP2, band interpolation and Boltzmann transport, 3 runs (9 atoms, 9 bands): from 13 s (975 irreducible k-points) to 14 s (1,237 irreducible k-points) on 4 vCPUs (Intel Xeon), summing to 41 s.", "BoltzTraP2, band interpolation and search for valleys (9 atoms, 9 bands, 520 irreducible k-points): 4 s on 4 vCPUs (AMD EPYC).", "Together these used 2.4 vCPU-hours."]}}